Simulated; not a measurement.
{"formula": "YBi2ScO6", "space_group": "R3", "property": "spontaneous polarisation and its reversal", "method": {"name": "r²SCAN, by the Berry phase along a path from a relaxed non-polar structure, at 0 K", "program": "The DFT code, with our own scripts for that structure, the path, the branch and the barrier", "known_error": "In our tests on 22 ferroelectric phases, the polarisation at 0 K was typically 28% from the one measured at finite temperature and usually too high, by half or more in all five with barriers under 5 meV per atom. At worst it was 6.6 times the measured one in SrBi₂Ta₂O₉ and 3.5 times in Sn₂P₂S₆, or 1.9 and 2.3 times other published values, which we took up only after seeing those misses. No measurement tests the barrier or the field."}, "notes": ["The polarisation is the change from the reference, a non-polar structure halfway to the reversed crystal, on the one branch that the Berry phase follows over 7 points of a path from there to the crystal, which are interpolated and not relaxed. It is the charge that this route carries, and one that moves other atoms, or turns whole molecules, can give another size or the opposite sign.", "The reference was relaxed with its symmetry held, and is given with its own axes, origin and order of sites.", "The shifts of the crystal's sites run from the reference to the crystal, and are measured from the mean of the O atoms.", "The ideal field comes from the path's steepest slope of the energy against the polarisation, with the whole crystal turning over at once. Real crystals switch at far lower fields, by moving the walls between domains, if they don't break down first.", "Of three far references that were found, DFT was given only the two that a learned potential, PET-OMat, chose after relaxing each itself. No value here is the potential's.", "References were sought only in the crystal's primitive cell. An antipolar order that needs a larger cell wasn't tried, and could lie far lower, even below the crystal.", "Where a cation has a lone pair, as Pb, Bi and Sn can, r²SCAN can greatly overstate the polar distortion, as it did in PbTiO₃ and Sn₂P₂S₆.", "The values leave out spin–orbit coupling.", "The remaining notes are on the crystal's structure and ground state.", "With spin–orbit coupling a gap in r²SCAN is usually too narrow, so it needn't be nearer the real one than the gap without."], "caution": "Some of these results are doubtful; see the notes after them.", "values": {"spontaneous_polarisation_μC_per_cm2": 111, "switching_barrier_upper_bound_meV_per_atom": 185, "polar_well_depth_upper_bound_meV_per_atom": 17.9, "ideal_switching_field_upper_bound_MV_per_cm": 62.2, "its_components_along_the_axes_μC_per_cm2": {"c": -111}, "quanta_between_branches_μC_per_cm2": {"c": 159}, "shifts_along_the_polarisation_Å": {"Y": 0.39, "Bi1": 1.49, "Bi2": 0.32, "Sc": 0.33, "O1": -0.22, "O2": 0.22}, "reference_band_gap_eV": 3.14, "reference_energy_above_the_crystal_meV_per_atom": 17.9, "reference_structure": {"space_group": "R-3", "cell": {"a": 6.002, "c": 14.421}, "sites": [["Y", "3a", 0, 0, 0], ["Bi", "6c", 0, 0, 0.2899], ["Sc", "3b", 0, 0, 0.5], ["O", "18f", 0.0443, 0.4287, 0.2632]]}}, "structure": {"cell": {"a": 5.905, "c": 14.752}, "sites": [["Y", "3a", 0, 0, 0], ["Bi", "3a", 0, 0, 0.2152], ["Bi", "3a", 0, 0, 0.7145], ["Sc", "3a", 0, 0, 0.5038], ["O", "9b", 0.0225, 0.4264, 0.7781], ["O", "9b", 0.0486, 0.7603, 0.6078]], "relaxed_in": "r²SCAN", "starting_structure": "a calculated one from the Alexandria database"}, "ground_state": {"method": "r²SCAN", "program": "dft", "energy_above_hull_meV_per_atom": 65, "magnetic_order": "none"}, "notes_on_the_results": {"notes": ["The path has a hump, 43% of the way from the crystal to the reference. It may be far smaller or absent on a better path, and another route could be easier. Without the hump, the barrier would be the reference's own height.", "The path has a gap at every point that was calculated.", "Another reference, in space group R32, lies 331 meV per atom above the crystal. Its unrelaxed path's barrier is 331 meV per atom. By that route the polarisation would be 48.6 μC/cm² along +c, since other atoms end in other places, and so more or less charge is carried across the crystal.", "The search went on to far references, which take a large shear, or a shift of over 1.2 Å for some atom or 0.56 Å as a root mean square. Their paths' values are printed only for comparison, since a real crystal may well not switch by so long a route.", "A far one, in space group C2/m, lies 290 meV per atom above the crystal. Its unrelaxed path's barrier is 379 meV per atom, and it carries 48.6 μC/cm².", "A far one, in space group R-3m, lies 104 meV per atom above the crystal. Its unrelaxed path's barrier is 381 meV per atom, and it carries 111 μC/cm².", "The remaining notes are on the crystal's structure and ground state.", "Without spin–orbit coupling, a wide gap in r²SCAN of an oxide of Bi is typically within about 10% of the measured edge of absorption."]}, "run_times": {"this_property": ["r²SCAN relaxation, 4 runs (10 atoms): from 9 s (5×5×5 k-mesh, 2 steps) to 22 s (4×4×4 k-mesh, 11 steps) on 4 vCPUs (Intel Xeon), summing to 66 s.", "r²SCAN relaxation, 2 runs (10 atoms, 4×4×4 k-mesh): 5 s (6 steps) and 18 s (12 steps) on 16 vCPUs.", "r²SCAN single point, 4 runs (10 atoms): from 8 s (6×6×6 k-mesh) to 24 s (256 k-points) on 4 vCPUs (Intel Xeon), summing to 63 s.", "r²SCAN single point with band energies, 9 runs (10 atoms): from 8 s (4×4×4 k-mesh, bands at 19 k-points) to 29 s (60 k-points, bands at 112 k-points) on 4 vCPUs (Intel Xeon), summing to 2.2 min.", "r²SCAN single point with Berry-phase polarisation, 25 runs (10 atoms): from 10 s (5×5×5 k-mesh) to 46 s (8×8×8 k-mesh) on 4 vCPUs (Intel Xeon), summing to 8.0 min.", "r²SCAN single point with Berry-phase polarisation, 8 runs (10 atoms, 6×6×6 k-mesh): 6 to 23 s each on 16 vCPUs, summing to 1.8 min.", "The learned potential PET-OMat, screening of polarisation-switching paths (10 atoms, 3 paths): 16 s on 4 vCPUs (Intel Xeon).", "Together these used 85 vCPU-minutes."]}}